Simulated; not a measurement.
{"formula": "Fe2CoPt2", "space_group": "C2/m", "property": "plasma frequency and Fermi velocity", "method": {"name": "r²SCAN", "program": "The DFT code and BoltzTraP2 26.3.1", "known_error": "In our tests on 28 metals, its plasma frequencies missed the measured ones by 13% in the median and were mostly too high, most of all in the magnets Fe and FeSn, at 1.7 and 2.6 times the measured."}, "notes": ["BoltzTraP2 interpolated the bands from 2295 irreducible k-points. The sums over the Fermi surface are at 300 K, without spin–orbit coupling. The plasma frequency is Drude's, unscreened. All electrons are taken to have one mean free path λ, which isn't calculated. Correlations that make electrons heavier are left out.", "These are the figures of the magnetic order that is given, and can change much with that order.", "The remaining notes are on the crystal's structure and ground state.", "r²SCAN puts the magnetic metals Cr, Fe and Co too low in energy beside many of their compounds, so one that has been made can seem unstable, most of all where that element is among its competing phases.", "r²SCAN can give a metal moments that are too large, or that the real one lacks, and can choose the wrong order."], "values": {"plasma_frequency_eV": 5.33, "rms_fermi_velocity_1e5_m_per_s": 5.12, "resistivity_times_mean_free_path_1e-16_ohm_m2": 11.9, "lowest_plasma_frequency_eV": 5.28, "highest_plasma_frequency_eV": 5.39, "resistivity_times_mean_free_path_along_best_axis_1e-16_ohm_m2": 11.5, "resistivity_times_mean_free_path_along_worst_axis_1e-16_ohm_m2": 12.3, "spin_polarisation_of_current_percent": 65}, "structure": {"cell": {"a": 8.388, "b": 3.705, "c": 5.931, "beta": 133.3}, "sites": [["Fe", "4i", 0.4071, 0, 0.199], ["Co", "2a", 0, 0, 0], ["Pt", "4i", 0.2045, 0, 0.6151]], "relaxed_in": "r²SCAN", "starting_structure": "a calculated one from the Alexandria database"}, "ground_state": {"method": "r²SCAN", "program": "dft", "energy_above_hull_meV_per_atom": 72, "magnetic_order": "ferromagnetic"}, "notes_on_the_results": {"notes": ["The plasma frequency is 5.39 eV at 22° from [101], 5.33 along b and 5.28 at 4° from [10−1], with a root mean square of 5.33.", "The resistivity times λ is 11.5 × 10⁻¹⁶ Ω m² along b, 11.8 at 2° from the normal to the ab plane and 12.3 at 2° from a, with a harmonic mean of 11.9.", "The mean plasma frequency is 4.84 eV for the majority spin and 2.25 eV for the minority spin, which add in squares. In these sums the two spins have 0.14 and 0.42 states per eV and atom, with root-mean-square velocities of 9.40 and 2.48 × 10⁵ m/s. With one relaxation time, the current's spin polarisation is 65%, in favour of the majority spin."]}, "run_times": {"this_property": ["r²SCAN single point with band energies, 9 runs (5 atoms, 1,296 k-points, spin-polarised): from 16 s (bands at 573 k-points) to 27 s (bands at 574 k-points) on 16 vCPUs (AMD EPYC), summing to 3.0 min.", "BoltzTraP2, band interpolation and Boltzmann transport, 3 runs (5 atoms, 10 bands): from 22 s (328 irreducible k-points) to 53 s (2,295 irreducible k-points) on 4 vCPUs (AMD EPYC), summing to 1.7 min.", "Together these used 55 vCPU-minutes."]}}